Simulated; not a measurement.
{"formula": "BiCrO3", "space_group": "Pnma", "property": "lattice thermal conductivity", "of": {"temperature_K": 300}, "method": {"name": "the phonons' Boltzmann equation with three-phonon, four-phonon and isotope scattering but none by spins, and wave-like tunnelling between branches, on forces from r²SCAN+U", "program": "The DFT code, phono3py 4.13 and FourPhonon 1.3, with our own scripts for the force constants", "known_error": "In our test of r²SCAN near 300 K on 7 crystals with such strongly damped phonons, it was typically a factor of 1.4 from the measured value, and mostly too low. None of those was a metal or a magnet, or held hydrogen."}, "notes": ["The conductivity is a mean over directions, for the perfect lattice as it is at 0 K, whether or not that survives to this temperature.", "The force constants were fitted to the forces in 70 randomly displaced supercells, with Born charges found by perturbation theory with PBEsol+U, on the crystal as relaxed in that, with a U of 2.8 eV on Cr.", "The forces are those of the antiferromagnetic state that was calculated, at 0 K. Heat that the spins carry is left out, and so is their scattering of phonons. That scattering would lower the lattice's part, above all where the spins are disordered. In our test at 300 K, MnF₂, MnO and MnTe, and NiO and Fe₂O₃ with a U, came out at 0.7 to 1.4 times their measured conductivities, but Cr₂O₃ at 3.4 times.", "The strongest bonds set the cubic forces' share, which says little of a loosely held atom.", "The carriers' medians are weighted by the heat that each mode carries, and that of the free path needn't be the product of the other two. These medians follow whichever modes still carry the heat, so more scattering can raise them.", "Branches are counted from the lowest at each wavevector.", "The phonons' mesh has 315 wavevectors, and a listed mode's share of the heat is that of all its equivalent wavevectors together. The modes nearest Γ also stand for the longer waves that the mesh misses, so their shares, and those of the lowest frequencies, depend on the mesh. The four-phonon rates are sampled at random, so the lifetime and share of a mode that is scattered mostly that way can be far off.", "Tunnelling between branches is in the conductivity, and is left out of the shares of the heat and of the medians.", "The grains' walls are taken to scatter every phonon. The values by axis within one grain have the bulk crystal's tunnelling.", "An element's sites are numbered in the order in which the structure lists them.", "The heat capacity and the diffusivity too are the vibrations' alone.", "Wavevectors q are in the reciprocal axes of the conventional cell.", "The vibrations are calculated without spin–orbit coupling, which can shift them with such heavy atoms.", "The remaining notes are on the crystal's structure and ground state.", "The measured crystal that matches it was made under high pressure, and may be only metastable at normal pressure.", "In our tests on oxides, the gap in r²SCAN with a U missed measured ones by 0.5 eV on average, and was about as often too wide as too narrow.", "With spin–orbit coupling a gap in r²SCAN+U is usually too narrow, so it needn't be nearer the real one than the gap without.", "r²SCAN+U can choose the wrong magnetic order, or give one to a crystal that really has none."], "caution": "Some of these results are doubtful; see the notes after them.", "values": {"conductivity_W_per_m_K": 1.8, "conductivity_by_axis_W_per_m_K": {"a": 1.9, "b": 1.8, "c": 1.7}, "isotopically_pure_conductivity_W_per_m_K": 1.8, "conductivity_in_100_nm_grains_W_per_m_K": 1.7, "conductivity_by_axis_within_one_100_nm_grain_W_per_m_K": {"a": 1.8, "b": 1.6, "c": 1.6}, "frequency_below_which_heat_is_carried_in_100_nm_grains_cm-1": {"50%": 104, "90%": 363}, "percent_of_heat_by_the_lowest_three_branches_in_100_nm_grains": 32, "lattice_thermal_diffusivity_mm2_per_s": 0.63, "isochoric_heat_capacity_MJ_per_m3_K": 2.87, "heat_carriers": {"median_free_path_nm": 1.7, "median_speed_km_per_s": 2.2, "median_lifetime_ps": 1.2, "percent_of_heat_capacity_that_carries_half_the_heat": 4.4}, "frequency_below_which_heat_is_carried_cm-1": {"50%": 83, "90%": 350}, "percent_of_heat_by_frequency_cm-1": {"0 to 50": 33, "50 to 100": 21, "100 to 150": 7, "150 to 200": 7, "200 to 250": 8, "250 to 300": 7, "300 to 350": 6, "350 to 400": 3, "400 to 450": 0, "450 to 500": 2, "over 500": 4}, "percent_of_heat_by_branch": {"1": 10, "2": 17, "3": 12, "4": 1, "5": 4, "6": 2, "7 to 60": 54}, "modes_that_carry_the_most_heat": [{"branch": 3, "at": "q = (0, 0, 1/9)", "equivalent_wavevectors": 2, "frequency_cm-1": 39, "speed_km_per_s": 5.5, "lifetime_ps": 8.2, "percent_of_heat": 3.3}, {"branch": 2, "at": "q = (1/7, 0, 0)", "equivalent_wavevectors": 2, "frequency_cm-1": 27, "speed_km_per_s": 3.0, "lifetime_ps": 19, "percent_of_heat": 3.1}, {"branch": 1, "at": "q = (0, 1/5, 0)", "equivalent_wavevectors": 2, "frequency_cm-1": 27, "speed_km_per_s": 3.0, "lifetime_ps": 17, "percent_of_heat": 2.8}, {"branch": 2, "at": "q = (1/7, 1/5, 0)", "equivalent_wavevectors": 4, "frequency_cm-1": 37, "speed_km_per_s": 2.6, "lifetime_ps": 13, "percent_of_heat": 2.7}, {"branch": 2, "at": "q = (0, 1/5, 1/9)", "equivalent_wavevectors": 4, "frequency_cm-1": 35, "speed_km_per_s": 2.8, "lifetime_ps": 12, "percent_of_heat": 2.7}, {"branch": 3, "at": "q = (1/7, 0, 0)", "equivalent_wavevectors": 2, "frequency_cm-1": 45, "speed_km_per_s": 4.6, "lifetime_ps": 6.3, "percent_of_heat": 2.5}, {"branch": 2, "at": "q = (0, 0, 1/9)", "equivalent_wavevectors": 2, "frequency_cm-1": 23, "speed_km_per_s": 3.2, "lifetime_ps": 17, "percent_of_heat": 2.3}, {"branch": 2, "at": "q = (0, 1/5, 0)", "equivalent_wavevectors": 2, "frequency_cm-1": 27, "speed_km_per_s": 3.0, "lifetime_ps": 14, "percent_of_heat": 2.3}], "heat_capacity_weighted_anharmonic_linewidth_percent_of_frequency": 5.8, "that_linewidth_without_four_phonon_scattering_percent": 3.2, "cubic_forces_at_classical_thermal_displacements_percent_of_harmonic": 14, "four_phonon_percent_of_heat_carrying_phonons_scattering": 37, "tunnelling_percent_of_conductivity": 31}, "structure": {"cell": {"a": 5.574, "b": 7.741, "c": 5.404}, "sites": [["Bi", "4c", 0.0479, 0.25, 0.4921], ["Cr", "4a", 0, 0, 0], ["O", "4c", 0.4764, 0.25, 0.5879], ["O", "8d", 0.2033, 0.5425, 0.6999]], "relaxed_in": "r²SCAN+U (U = 1 eV on Cr)", "starting_structure": "a measured one from the Crystallography Open Database"}, "ground_state": {"method": "r²SCAN+U", "program": "dft", "energy_above_hull_meV_per_atom": 20, "magnetic_order": "antiferromagnetic"}, "notes_on_the_results": {"notes": ["The conductivity would be 64% higher without four-phonon scattering, and unchanged in the relaxation-time approximation.", "Our own correction for the longest sound waves, which phono3py's mesh samples poorly, gives 9% of the conductivity.", "Tunnelling isn't calculated again for the mean values without four-phonon scattering, with one isotope of each element and in grains, but is held at 0.57 W/(m K).", "By the fitted force constants, the lowest optical mode at Γ is 56 cm⁻¹, moving the atoms mostly along b, with 90% of its kinetic energy on Bi; and the lowest mode of the waves that double the cell, at q = (0, 1/2, 1/2), is 33 cm⁻¹, with 82% of its kinetic energy on Bi and 17% on O (16% on O2). Under 40 cm⁻¹ the fit can be off by tens of cm⁻¹, and can hide a weak instability. But a separate calculation by frozen waves gave 9i cm⁻¹ for the lowest mode of the waves that double the cell. So at least one of the two calculations is off there, and the conductivity may be too.", "At 300 K its phonons are strongly damped. Heat then also shifts their frequencies, which is left out, and can change the value by a third or more.", "The fitted force constants give no imaginary phonon.", "Its harmonic spectrum, by frozen waves, leaves it unsettled whether any mode is imaginary. The lowest came out at 9i cm⁻¹ at q = (0, 1/2, 1/2)."]}, "run_times": {"this_property": ["Drawing of randomly displaced supercells: 1 s on 4 vCPUs (AMD EPYC).", "r²SCAN+U single point, 74 runs (spin-polarised): from 15 s (80 atoms, 4 k-points) to 78 s (100 atoms, 2×2×2 k-mesh) on 16 vCPUs (AMD EPYC), summing to 42 min.", "PBEsol+U single point (20 atoms, 36 k-points, spin-polarised): 9 s on 4 vCPUs (AMD EPYC).", "PBEsol+U single point (20 atoms, 180 k-points, spin-polarised): 13 s on 16 vCPUs (AMD EPYC).", "PBEsol+U relaxation (20 atoms, 36 k-points, spin-polarised, 6 steps): 9 s on 16 vCPUs (AMD EPYC).", "PBEsol+U single point with band energies, 2 runs (20 atoms, 180 k-points, spin-polarised): 16 s (bands at 25 k-points) and 27 s (bands at 101 k-points) on 16 vCPUs (AMD EPYC).", "PBEsol+U DFPT permittivity and Born charges with their ground state (20 atoms, 72 k-points, 384-point k-mesh for the field's response in a reduced basis, spin-polarised): 5.3 min on 16 vCPUs (AMD EPYC).", "phono3py and FourPhonon, phonon Boltzmann transport with three-phonon scattering and randomly sampled four-phonon processes, after a fit of force constants to given forces (20 atoms, 315 three-phonon q-points): 4.8 min on 16 vCPUs (AMD EPYC).", "Together these used 14 vCPU-hours."]}}